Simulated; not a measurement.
{"material": "P6₃/mcm Sc₅Si₃(10-10) on Immm Ti₃B₄(001)", "family": "joints between two conductors", "design": {"substrate": "Ti3B4", "film": "Sc5Si3", "fit": 1}, "method": "One abrupt interface between two stoichiometric slabs in vacuum, at 0 K, with the film strained to the substrate. Indices are on the axes of each space group's standard setting. Each crystal was relaxed beforehand in r²SCAN+rVV10 in VASP. The learned potential PET-MAD ranked its faces and endings, and with D3 chose the arrangement, and but for magnetic metals and some other magnets set the film's thinning and inner displacements and each slab's far face, which DFT holds as they are. r²SCAN+rVV10 in our DFT code (PAW, 480 eV, dipole correction) relaxed up to 6 Å on each side of the interface, and the same atoms of each slab alone, for up to three pairs of endings. The values are those of the pair with the highest work of separation less the cost of its two cuts, which is the potential's less what the bare slabs gain in DFT.", "check_against_measurements": {"summary": "The works were compared with published values for 30 pairs. The 6 pairs of solid elements, whose values rest on estimated surface energies, were 0.27 J/m² off (root mean square), but the 24 of a metal on a carbide, nitride or boride, mostly measured as liquid drops and then raised by 28% (the median by which the solid metals' calculated surface energies exceed their liquids' measured surface tensions), were 1.3 J/m² too high on average, and their differences hardly beat predicting none (1.15 against 1.26 J/m²). The work functions of 41 faces, nearly all of elements, were 0.31 eV off, and 0.11 eV too low on average. Works between other compounds, and the distance, are unchecked. About a fifth of the library was added after this comparison: most of its magnets, ordered alloys and semimetals, every crystal of over 24 atoms, and those with Pr, Nd or a noble gas.", "properties": {"work of separation": {"bar": "missed, with an error in a change of 1.18 J/m², against a bar of 0.45 and 1.44 for predicting no change", "least_change_taken_as_resolved": "1.45 J/m²"}, "contact potential": {"bar": "missed, with an error in a change of 0.41 eV, against a bar of 0.30 and 0.82 for predicting no change", "least_change_taken_as_resolved": "0.45 eV"}}}, "warnings": ["Nothing tests how far the two crystals would react in time, or whether this interface could be grown. Other faces, endings or oxygen contents can give very different values."], "substrate": {"formula": "Ti3B4", "space_group": "Immm", "lattice_lengths_A": [3.033, 3.254, 13.715], "face": "(001)", "cells_in_the_ending": 1, "outer_planes_before_relaxing": "Ti, B at 0.7 Å, B at 1.7 Å, Ti at 2.5 Å", "on_the_relaxed_bare_face": "each element's outermost atom lies at a depth of 0.0 Å for Ti and 0.7 Å for B", "bare_work_function_eV": 3.82}, "film": {"formula": "Sc5Si3", "space_group": "P6_3/mcm", "lattice_lengths_A": [7.882, 7.882, 5.826], "face": "(10-10)", "cells_in_the_ending": 1, "outer_planes_before_relaxing": "Sc₂Si₂, Sc₂ at 1.6 Å, Sc₂ at 2.3 Å, Si₂ at 2.7 Å", "on_the_relaxed_bare_face": "each element's outermost atom lies at a depth of 0.0 Å for Sc and 0.1 Å for Si", "note": "The lattice lengths are the unstrained crystal's, and the bare levels the strained film's.", "bare_work_function_eV": 3.33}, "fit": "2 cells of Sc₅Si₃(10-10) on 9 of Ti₃B₄(001), with [1-21-3] along [310], in 88.8 Å² and 190 atoms; the film is strained by +0.8% and −4.0% in the plane and +0.5% along its normal", "values": {"work_of_separation_J_per_m2": 2.79, "shortest_distance_across_A": 2.21, "contact_potential_eV": -0.5}, "standard_errors": {}, "definitions": {"work_of_separation_J_per_m2": "The energy to part the interface into two relaxed slabs, with the film still strained.", "shortest_distance_across_A": "The shortest distance between an atom of the substrate and one of the film.", "contact_potential_eV": "The film's work function less the substrate's, on the bare faces that join."}, "search": ["the learned potential PET-MAD, with D3's dispersion, relaxed 30 placings of 3 pairs of endings, and has a work of separation of 3.38 J/m² for this one", "Ti₃B₄ ends, before relaxing and in one cell of its face, in Ti, B at 0.7 Å, B at 1.7 Å, Ti at 2.5 Å", "Sc₅Si₃ ends, before relaxing and in one cell of its face, in Sc₂Si₂, Sc₂ at 1.6 Å, Sc₂ at 2.3 Å, Si₂ at 2.7 Å"], "other_endings": ["in the same DFT with Sc₅Si₃ ending in Si₂, Sc₂ at 0.4 Å, Sc₂ at 1.0 Å, Sc₂Si₂ at 2.7 Å, which ranks 0.20 J/m² behind: contact potential +0.84 eV and work of separation 2.62 J/m², with a bare work function of 4.66 eV for Sc₅Si₃ and Si–B nearest across (its joined cell's furthest atom, of Si, moved 0.90 Å)", "in the same DFT with Sc₅Si₃ ending in Sc₂, Sc₂ at 0.6 Å, Si₂ at 1.0 Å, Si₂ at 2.5 Å, which ranks 0.20 J/m² behind: contact potential −0.69 eV and work of separation 2.64 J/m², with a bare work function of 3.13 eV for Sc₅Si₃ and Sc–B nearest across (its joined cell's furthest atom, of Sc, moved 0.32 Å)"], "bonding": "shortest distance across 2.21 Å (Si–B, the film's atom first); contacts within 1.17 times their covalent radii and 0.7 Å of both atoms' shortest: Si–B 4.5 per nm² at 2.21–2.25 Å, Si–Ti 18.0 per nm² at 2.54–2.80 Å, Sc–B 4.5 per nm² at 2.68–2.72 Å, Sc–Ti 18.0 per nm² at 2.72–3.22 Å", "structure": {"cell_A": [[9.1, 3.254, 0.0], [0.0, 9.762, 0.0], [0.0, 0.0, 40.32]], "symbols": "Ti B B Ti B B Ti Ti B B Ti B B Ti Ti B B Ti B B Ti Ti B B Ti B B Ti Ti B B Ti B B Ti Ti B B Ti B B Ti Ti B B Ti B B Ti Ti B B Ti B B Ti Ti B B Ti B B Ti Ti B B Ti B B Ti Ti B B Ti B B Ti Ti B B Ti B B Ti Ti B B Ti B B Ti Ti B B Ti B B Ti Ti B B Ti B B Ti Ti B B Ti B B Ti Ti B B Ti B B Ti Ti B B Ti B B Ti Sc Sc Sc Sc Si Si Si Si Sc Sc Sc Sc Sc Sc Si Si Sc Sc Sc Sc Si Si Si Si Sc Sc Sc Sc Sc Sc Si Si Sc Sc Sc Sc Si Si Si Si Sc Sc Sc Sc Sc Sc Si Si Sc Sc Sc Sc Si Si Si Si Sc Sc Sc Sc Sc Sc Si Si", "substrate_atoms": 126, "positions_from_the_learned_potential_A": [[9.1, 4.88, 7.43], [1.51, 3.25, 8.08], [3.03, 9.76, 9.01], [1.51, 1.63, 9.88], [3.03, 9.76, 10.78], [1.52, 9.76, 11.7], [3.03, 1.63, 12.41], [1.52, 3.25, 14.19], [9.1, 4.88, 14.91], [1.52, 1.63, 15.82], [0.0, 9.76, 16.71], [1.52, 1.63, 17.58], [3.05, 1.64, 18.44], [1.5, 9.79, 19.23], [9.1, 8.14, 7.43], [1.51, 6.51, 8.08], [3.03, 3.25, 9.01], [1.51, 4.88, 9.88], [3.03, 3.25, 10.78], [1.52, 3.26, 11.7], [3.03, 4.88, 12.41], [1.52, 6.51, 14.19], [0.0, 4.88, 14.91], [1.52, 4.88, 15.83], [0.0, 3.25, 16.72], [1.53, 4.88, 17.61], [3.02, 4.86, 18.53], [1.51, 3.2, 19.22], [9.1, 11.39, 7.43], [1.51, 9.76, 8.08], [3.03, 6.51, 9.01], [1.51, 8.14, 9.88], [3.03, 6.51, 10.78], [1.52, 6.51, 11.7], [3.03, 8.14, 12.41], [1.52, 9.76, 14.19], [0.0, 8.14, 14.9], [1.52, 8.13, 15.82], [9.1, 9.76, 16.71], [1.51, 8.14, 17.59], [3.01, 8.15, 18.51], [1.51, 6.54, 19.27], [3.03, 4.88, 7.43], [4.55, 6.51, 8.08], [6.06, 3.25, 9.01], [4.55, 4.88, 9.88], [6.07, 3.25, 10.78], [4.55, 3.26, 11.7], [6.07, 4.88, 12.41], [4.55, 6.51, 14.19], [3.03, 4.88, 14.91], [4.55, 4.88, 15.84], [3.04, 3.26, 16.71], [4.55, 4.88, 17.61], [6.08, 4.9, 18.53], [4.63, 3.25, 19.25], [3.03, 8.14, 7.43], [4.55, 9.76, 8.08], [6.06, 6.51, 9.01], [4.55, 8.14, 9.88], [6.07, 6.51, 10.78], [4.55, 6.51, 11.7], [6.07, 8.14, 12.41], [4.55, 9.76, 14.19], [3.03, 8.13, 14.9], [4.54, 8.12, 15.82], [3.02, 6.5, 16.72], [4.53, 8.11, 17.57], [6.06, 8.12, 18.44], [4.48, 6.5, 19.25], [3.03, 1.63, 7.43], [4.55, 3.25, 8.08], [6.06, 9.76, 9.01], [4.55, 1.63, 9.88], [6.07, 9.76, 10.78], [4.55, 9.76, 11.7], [6.07, 11.39, 12.41], [4.55, 3.25, 14.19], [3.04, 1.63, 14.9], [4.56, 1.64, 15.82], [3.03, 9.76, 16.7], [4.57, 1.65, 17.57], [6.09, 11.37, 18.51], [4.55, 9.76, 19.11], [6.06, 4.88, 7.43], [7.58, 6.51, 8.08], [9.1, 3.25, 9.01], [7.58, 4.88, 9.88], [9.1, 3.25, 10.78], [7.58, 3.26, 11.7], [9.1, 4.88, 12.41], [7.58, 6.51, 14.19], [6.07, 4.88, 14.91], [7.58, 4.88, 15.83], [6.08, 3.26, 16.72], [7.58, 4.88, 17.61], [0.0, 1.63, 18.47], [7.6, 3.22, 19.27], [6.06, 8.14, 7.43], [7.58, 9.76, 8.08], [9.1, 6.51, 9.01], [7.58, 8.14, 9.88], [9.1, 6.51, 10.78], [7.58, 6.51, 11.7], [9.1, 8.14, 12.41], [7.58, 9.76, 14.19], [6.07, 8.13, 14.9], [7.58, 8.13, 15.82], [6.06, 6.5, 16.71], [7.58, 8.13, 17.58], [0.0, 4.88, 18.47], [7.59, 6.55, 19.21], [6.06, 11.39, 7.43], [7.58, 3.25, 8.08], [9.1, 9.76, 9.01], [7.58, 11.39, 9.88], [9.1, 9.76, 10.78], [7.58, 9.76, 11.7], [9.1, 11.39, 12.41], [7.58, 3.25, 14.19], [6.07, 11.39, 14.9], [7.59, 11.39, 15.82], [6.07, 9.76, 16.7], [7.59, 11.38, 17.59], [0.0, 8.13, 18.43], [7.61, 9.73, 19.22], [5.07, 3.19, 32.89], [8.58, 3.31, 32.89], [6.82, 8.13, 32.37], [4.55, 9.76, 32.37], [7.09, 10.94, 32.2], [6.57, 5.32, 32.21], [4.29, 2.08, 30.53], [0.25, 1.17, 30.54], [9.1, 11.39, 30.17], [6.82, 3.25, 30.17], [6.25, 9.75, 29.55], [7.4, 6.51, 29.54], [4.52, 2.39, 27.89], [0.03, 0.86, 27.89], [6.18, 4.76, 27.89], [7.47, 11.51, 27.89], [7.41, 6.53, 26.22], [6.24, 9.73, 26.22], [9.1, 11.39, 25.58], [6.81, 3.23, 25.63], [0.21, 1.18, 25.14], [4.22, 2.12, 25.25], [6.6, 5.33, 23.8], [7.05, 10.94, 23.72], [2.19, 1.59, 23.22], [9.09, 6.51, 23.09], [8.5, 3.19, 22.65], [5.0, 3.24, 22.88], [6.33, 5.2, 21.17], [6.11, 10.98, 21.16], [3.3, 1.61, 20.7], [9.08, 4.89, 20.68], [0.52, 6.44, 32.89], [4.03, 6.57, 32.89], [2.27, 1.62, 32.37], [9.1, 6.5, 32.37], [2.54, 4.44, 32.2], [2.02, 8.57, 32.21], [8.84, 8.59, 30.53], [4.8, 7.68, 30.54], [4.55, 4.88, 30.17], [2.27, 6.51, 30.17], [1.7, 3.24, 29.55], [2.85, 9.77, 29.54], [9.07, 8.9, 27.89], [4.58, 7.37, 27.89], [1.63, 8.02, 27.89], [2.92, 5.0, 27.89], [2.86, 9.78, 26.22], [1.69, 3.23, 26.22], [4.55, 4.88, 25.68], [2.29, 6.53, 25.63], [4.88, 7.64, 25.25], [8.89, 8.57, 25.14], [2.04, 8.58, 23.72], [2.49, 4.42, 23.8], [6.9, 8.17, 23.22], [4.55, 9.77, 23.57], [4.1, 6.51, 22.89], [0.6, 6.57, 22.65], [3.01, 8.53, 21.16], [2.78, 4.56, 21.17], [0.03, 4.87, 20.68], [5.81, 8.15, 20.69]], "relaxed_positions_A": [[9.1, 4.88, 7.43], [1.51, 3.25, 8.08], [3.03, 9.76, 9.01], [1.51, 1.63, 9.88], [3.03, 9.76, 10.78], [1.52, 9.76, 11.7], [3.03, 1.63, 12.41], [1.52, 3.25, 14.19], [9.1, 4.88, 14.92], [1.51, 1.63, 15.83], [0.0, 9.76, 16.72], [1.52, 1.62, 17.59], [3.04, 1.63, 18.45], [1.5, 9.79, 19.24], [9.1, 8.14, 7.43], [1.51, 6.51, 8.08], [3.03, 3.25, 9.01], [1.51, 4.88, 9.88], [3.03, 3.25, 10.78], [1.52, 3.26, 11.7], [3.03, 4.88, 12.41], [1.52, 6.51, 14.19], [0.0, 4.88, 14.92], [1.52, 4.88, 15.85], [-0.0, 3.25, 16.74], [1.52, 4.89, 17.63], [3.03, 4.87, 18.54], [1.52, 3.21, 19.23], [9.1, 11.39, 7.43], [1.51, 9.76, 8.08], [3.03, 6.51, 9.01], [1.51, 8.14, 9.88], [3.03, 6.51, 10.78], [1.52, 6.51, 11.7], [3.03, 8.14, 12.41], [1.52, 9.76, 14.19], [-0.0, 8.14, 14.92], [1.52, 8.13, 15.83], [9.1, 9.77, 16.72], [1.52, 8.14, 17.6], [3.01, 8.15, 18.51], [1.49, 6.54, 19.3], [3.03, 4.88, 7.43], [4.55, 6.51, 8.08], [6.06, 3.25, 9.01], [4.55, 4.88, 9.88], [6.07, 3.25, 10.78], [4.55, 3.26, 11.7], [6.07, 4.88, 12.41], [4.55, 6.51, 14.19], [3.03, 4.88, 14.92], [4.55, 4.88, 15.85], [3.04, 3.26, 16.73], [4.55, 4.88, 17.63], [6.07, 4.89, 18.54], [4.6, 3.24, 19.26], [3.03, 8.14, 7.43], [4.55, 9.76, 8.08], [6.06, 6.51, 9.01], [4.55, 8.14, 9.88], [6.07, 6.51, 10.78], [4.55, 6.51, 11.7], [6.07, 8.14, 12.41], [4.55, 9.76, 14.19], [3.03, 8.13, 14.91], [4.54, 8.13, 15.83], [3.02, 6.5, 16.73], [4.53, 8.12, 17.58], [6.06, 8.13, 18.45], [4.5, 6.52, 19.26], [3.03, 1.63, 7.43], [4.55, 3.25, 8.08], [6.06, 9.76, 9.01], [4.55, 1.63, 9.88], [6.07, 9.76, 10.78], [4.55, 9.76, 11.7], [6.07, 11.39, 12.41], [4.55, 3.25, 14.19], [3.03, 1.63, 14.91], [4.56, 1.63, 15.83], [3.03, 9.76, 16.7], [4.57, 1.65, 17.58], [6.09, 11.38, 18.51], [4.55, 9.76, 19.12], [6.06, 4.88, 7.43], [7.58, 6.51, 8.08], [9.1, 3.25, 9.01], [7.58, 4.88, 9.88], [9.1, 3.25, 10.78], [7.58, 3.26, 11.7], [9.1, 4.88, 12.41], [7.58, 6.51, 14.19], [6.07, 4.88, 14.92], [7.58, 4.88, 15.85], [6.08, 3.26, 16.73], [7.58, 4.88, 17.63], [-0.0, 1.63, 18.49], [7.61, 3.22, 19.3], [6.06, 8.14, 7.43], [7.58, 9.76, 8.08], [9.1, 6.51, 9.01], [7.58, 8.14, 9.88], [9.1, 6.51, 10.78], [7.58, 6.51, 11.7], [9.1, 8.14, 12.41], [7.58, 9.76, 14.19], [6.07, 8.13, 14.91], [7.59, 8.14, 15.83], [6.06, 6.5, 16.73], [7.58, 8.14, 17.59], [0.0, 4.88, 18.49], [7.58, 6.55, 19.23], [6.06, 11.39, 7.43], [7.58, 3.25, 8.08], [9.1, 9.76, 9.01], [7.58, 11.39, 9.88], [9.1, 9.76, 10.78], [7.58, 9.76, 11.7], [9.1, 11.39, 12.41], [7.58, 3.25, 14.19], [6.07, 11.39, 14.91], [7.58, 11.39, 15.83], [6.07, 9.76, 16.7], [7.58, 11.39, 17.6], [0.0, 8.14, 18.44], [7.6, 9.73, 19.24], [5.07, 3.19, 32.95], [8.58, 3.31, 32.95], [6.82, 8.13, 32.43], [4.55, 9.76, 32.43], [7.09, 10.95, 32.26], [6.57, 5.32, 32.27], [4.3, 2.08, 30.59], [0.25, 1.17, 30.59], [9.1, 11.39, 30.23], [6.82, 3.25, 30.23], [6.25, 9.75, 29.6], [7.4, 6.52, 29.6], [4.52, 2.39, 27.94], [0.03, 0.86, 27.94], [6.18, 4.76, 27.94], [7.47, 11.51, 27.94], [7.41, 6.53, 26.28], [6.24, 9.74, 26.28], [9.1, 11.39, 25.59], [6.81, 3.23, 25.67], [0.21, 1.19, 25.18], [4.19, 2.14, 25.29], [6.6, 5.36, 23.83], [7.05, 10.95, 23.73], [2.16, 1.53, 23.17], [9.1, 6.51, 23.13], [8.47, 3.2, 22.69], [5.01, 3.27, 22.95], [6.29, 5.19, 21.2], [6.02, 11.0, 21.2], [3.28, 1.6, 20.69], [9.07, 4.9, 20.7], [0.52, 6.45, 32.95], [4.03, 6.57, 32.95], [2.27, 1.62, 32.43], [9.1, 6.51, 32.43], [2.54, 4.44, 32.26], [2.02, 8.57, 32.27], [8.85, 8.59, 30.59], [4.8, 7.68, 30.59], [4.55, 4.88, 30.23], [2.27, 6.51, 30.23], [1.7, 3.25, 29.6], [2.85, 9.77, 29.6], [9.07, 8.9, 27.94], [4.58, 7.37, 27.94], [1.63, 8.02, 27.94], [2.92, 5.0, 27.94], [2.86, 9.79, 26.28], [1.69, 3.23, 26.28], [4.55, 4.88, 25.75], [2.29, 6.53, 25.67], [4.91, 7.62, 25.29], [8.89, 8.57, 25.18], [2.05, 8.57, 23.73], [2.5, 4.4, 23.83], [6.94, 8.23, 23.17], [4.55, 9.76, 23.64], [4.09, 6.49, 22.95], [0.62, 6.56, 22.68], [3.08, 8.53, 21.2], [2.81, 4.58, 21.2], [0.03, 4.86, 20.7], [5.82, 8.16, 20.69]], "largest_force_eV_per_A": 0.036}, "run_times": ["structure search with the learned potential PET-MAD and D3 (190 atoms): 305 s on 16 vCPUs (AMD EPYC).", "r²SCAN+rVV10 relaxation of a slab in our DFT code, 7 runs (64 to 190 atoms): 51 to 780 s each on 16 vCPUs (AMD EPYC, Intel Xeon).", "r²SCAN+rVV10 single point of a slab in our DFT code, 7 runs (64 to 190 atoms): 59 to 838 s each on 16 vCPUs (AMD EPYC, Intel Xeon)."]}